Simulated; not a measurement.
{"formula": "Ni3Al", "space_group": "P6_3/mmc", "property": "Bader charges", "method": {"name": "r²SCAN, with Bader's analysis of the density", "program": "our DFT code", "known_error": "In our tests on over 100 crystals, our DFT code's and VASP's mean charges of an element differed by 0.01 e in the median, and by about 0.3 e at most, in perchlorates, where our DFT code's match a calculation with all the electrons."}, "notes": ["A Bader charge is not an oxidation state: in a salt it's usually smaller, and in an alloy it also counts how the atoms share the space.", "Our own script averages the atoms' charges, and gives any maximum of the density on a bond between two like atoms of a non-metal or metalloid to those atoms.", "Electrons between the atoms, as in an electride, count as an atom's unless the density has a maximum there."], "caution": "The crystal's structure or ground state is in some doubt; see the notes after the results.", "structure": {"cell": {"a": 5.023, "c": 4.026}, "sites": [["Ni", "6h", 0.8356, 0.6712, 0.25], ["Al", "2c", "1/3", "2/3", 0.25]], "relaxed_in": "r²SCAN", "starting_structure": "a calculated one from the Alexandria database"}, "values": {"mean_charges_e": {"Ni": -0.68, "Al": 2.03}, "mean_basin_volumes_Å3": {"Ni": 13.0, "Al": 5.1}}, "ground_state": {"method": "r²SCAN", "program": "our DFT code", "energy_above_hull_meV_per_atom": 19, "magnetic_order": "antiferromagnetic", "kind_of_order_is_decided_in_this_method": false}, "notes_on_the_results": {"notes": ["The remaining notes are on the crystal's structure and ground state.", "The crystal lies 19 meV per atom above another structure of this formula, one from the Materials Project in space group Pm-3m.", "The magnetic order is undecided, since the lowest states are too close to rank with confidence. DFT often gives a metal weak moments that the real one lacks, so this one's may not be real.", "In its magnetic order, a distortion strains the crystal by up to 0.3%, which is averaged out in the structure that is given."]}, "run_times": {"this_property": ["Our DFT code, r²SCAN single point with Bader charges (16 atoms, 600 k-points, spin-polarised): 44 s on 16 vCPUs (AMD EPYC)."]}}